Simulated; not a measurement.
{"formula": "CuFeRhS4", "space_group": "P4_122", "property": "Bader charges", "method": {"name": "r²SCAN, with Bader's analysis of the density", "program": "our DFT code", "known_error": "In our tests on over 100 crystals, our DFT code's and VASP's mean charges of an element differed by 0.01 e in the median, and by about 0.3 e at most, in perchlorates, where our DFT code's match a calculation with all the electrons."}, "notes": ["Sites are numbered by element in the order of the structure's list, and are given only where an element's atoms differ by 0.05 e or more.", "A Bader charge is not an oxidation state: in a salt it's usually smaller, and in an alloy it also counts how the atoms share the space.", "Our own script averages the atoms' charges, and gives any maximum of the density on a bond between two like atoms of a non-metal or metalloid to those atoms.", "The remaining notes are on the crystal's structure and ground state.", "r²SCAN's large moments can open a gap in a chalcogenide or pnictide of Fe, Co or Ni that is really a metal, as FeSe is, though a real gap may also be over twice as wide.", "r²SCAN can choose the wrong magnetic order, or give one to a crystal that really has none."], "structure": {"cell": {"a": 6.868, "c": 9.714}, "sites": [["Cu", "4c", 0.2533, 0.2533, 0.375], ["Fe", "4a", 0, 0.2478, 0], ["Rh", "4b", 0.5, 0.2434, 0], ["S", "8d", 0.0126, 0.2439, 0.7625], ["S", "8d", 0.246, 0.476, 0.9928]], "relaxed_in": "r²SCAN", "starting_structure": "a calculated one from the Open Quantum Materials Database"}, "values": {"mean_charges_e": {"Cu": 0.6, "Fe": 1.09, "Rh": 0.63, "S": -0.58}, "charges_of_unlike_sites_e": {"S1": -0.62, "S2": -0.54}, "mean_basin_volumes_Å3": {"Cu": 13.6, "Fe": 9.1, "Rh": 13.7, "S": 19.5}}, "ground_state": {"method": "r²SCAN", "program": "our DFT code", "energy_above_hull_meV_per_atom": 31, "magnetic_order": "antiferromagnetic"}, "run_times": {"this_property": ["Our DFT code, r²SCAN single point with Bader charges (28 atoms, 96 k-points, spin-polarised): 84 s on 16 vCPUs (AMD EPYC)."]}}